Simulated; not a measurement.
{"formula": "HfVPd14", "space_group": "P4/mmm", "property": "relaxed structure and formation energy", "method": {"name": "r²SCAN", "program": "dft", "known_error": "On magnetic metals in our tests, it missed measured formation enthalpies by 0.08 eV per atom and volumes by 2% on average. Its competing phases and elements may have used any of our builds. Put on one zero, their energies agreed within 0.13 meV per atom in nine of ten, but about one magnetic run in fifty ended in another state."}, "notes": ["A learned potential took the relaxation's first steps, and DFT finished it. No distortion of lower symmetry was looked for, except any that an order of spins or orbitals brings, so the crystal may be unstable against one.", "The values with spin–orbit coupling rest on a further run, with no atom moved and the spins started along c. All the others leave it out.", "The hull is built from a list of measured and predicted phases of these elements, in the same method. Most of those were relaxed by a learned potential and then loosely by DFT, which in a few left the potential's cell as it was.", "In our tests the cohesive energies of 22 transition metals missed by 0.4 eV per atom on average, and a compound carries its elements' errors in proportion.", "The states at the Fermi level are averaged over about 0.1 eV.", "A label such as Pd1 counts that element's sites, in the structure's order.", "The formation energy is relative to hcp Hf, bcc V and fcc Pd (ferromagnetic in r²SCAN, unlike the real metal; the moments lower that metal by about 10 meV per Pd atom).", "Our list of phases has no other structure of this formula, so none was compared.", "r²SCAN can give a metal moments that are too large, or that the real one lacks, and can choose the wrong order."], "structure": {"cell": {"a": 5.54, "c": 7.86}, "sites": [["Hf", "1a", 0, 0, 0], ["V", "1c", 0.5, 0.5, 0], ["Pd", "1b", 0, 0, 0.5], ["Pd", "1d", 0.5, 0.5, 0.5], ["Pd", "2e", 0, 0.5, 0.5], ["Pd", "2f", 0, 0.5, 0], ["Pd", "8r", 0.2524, 0.2524, 0.2447]], "relaxed_in": "r²SCAN", "before_relaxation": {"source": "a calculated one from the Alexandria database", "space_group": "P4/mmm", "cell": {"a": 5.611, "c": 7.845}, "sites": [["Hf", "1a", 0, 0, 0], ["V", "1c", 0.5, 0.5, 0], ["Pd", "1b", 0, 0, 0.5], ["Pd", "1d", 0.5, 0.5, 0.5], ["Pd", "2e", 0, 0.5, 0.5], ["Pd", "2f", 0, 0.5, 0], ["Pd", "8r", 0.253, 0.253, 0.2438]]}}, "values": {"formation_energy_eV_per_atom": -0.314, "energy_above_hull_meV_per_atom": 29, "cohesive_energy_eV_per_atom": 4.59, "band_gap_eV": 0.0, "states_at_fermi_level_per_eV_per_atom": 0.97, "unenhanced_sommerfeld_coefficient_mJ_per_K2_per_mol_of_atoms": 2.28, "density_g_per_cm3": 11.84, "volume_Å3_per_atom": 15.07, "magnetic_order": "ferromagnetic", "kind_of_order_is_decided_in_this_method": true, "net_moment_μB_per_formula_unit": 1.45, "formation_energy_with_spin_orbit_eV_per_atom": -0.313, "band_gap_with_spin_orbit_eV": 0.0, "states_at_fermi_level_with_spin_orbit_per_eV_per_atom": 0.98, "dimensions_of_bonding": 3, "is_polar": false, "nearest_neighbours_Å": {"V–Pd": 2.73, "Pd–Pd": 2.74, "Hf–Pd": 2.76}, "neighbours": {"Hf": "12 Pd (8 at 2.76 and 4 at 2.77 Å) [cuboctahedron]", "V": "12 Pd (8 at 2.73 and 4 at 2.77 Å) [cuboctahedron]", "Pd1, Pd2 and Pd3": "12 Pd at 2.77 to 2.82 Å [cuboctahedron]", "Pd4": "8 Pd at 2.75 Å, 2 Hf at 2.77 Å and 2 V at 2.77 Å [cuboctahedron]", "Pd5": "1 V at 2.73 Å, 10 Pd at 2.74 to 2.82 Å and 1 Hf at 2.76 Å [cuboctahedron]"}, "shortest_distances_of_other_pairs_Å": {"Hf–V": 3.92}, "lowest_mixture_of_other_formulas": [{"formula": "HfPd8", "space_group": "I4/mmm", "share_of_atoms": 0.562, "formation_energy_eV_per_atom": -0.453, "structure_is_from": "Alexandria"}, {"formula": "VPd5", "space_group": "Cmmm", "share_of_atoms": 0.25, "formation_energy_eV_per_atom": -0.224, "structure_is_from": "Alexandria"}, {"formula": "VPd8", "space_group": "I4/mmm", "share_of_atoms": 0.188, "formation_energy_eV_per_atom": -0.173, "structure_is_by_analogy": true}], "energy_above_that_mixture_meV_per_atom": 29}, "run_times": {"relaxation_and_ground_state": ["The learned potential PET-OMat, first guess at the structure, which DFT may not use (16 atoms): 9 s on 4 vCPUs (AMD EPYC).", "r²SCAN single point, 5 runs (16 atoms): from 31 s (150 k-points, light settings) to 91 s (192 k-points, spin-polarised, light settings) on 4 vCPUs (Intel Xeon), summing to 5.3 min.", "r²SCAN single point, 9 runs (spin-polarised): from 17 s (32 atoms, 75 k-points, light settings) to 4.4 min (64 atoms, 64 k-points, light settings) on 16 vCPUs, summing to 13 min.", "r²SCAN relaxation (16 atoms, 150 k-points, spin-polarised, 5 steps): 48 s on 16 vCPUs (Intel Xeon).", "r²SCAN single point (32 atoms, 324 k-points, spin-polarised): 38 min on 32 vCPUs (Intel Xeon).", "r²SCAN single point with band energies (16 atoms, 864 k-points, bands at 100 k-points, spin-polarised): 94 s on 16 vCPUs (Intel Xeon).", "r²SCAN single point with density of states (16 atoms, 72 k-points, 576-point k-mesh for the density of states, spin-polarised): 12 s on 16 vCPUs (AMD EPYC).", "r²SCAN+SOC single point with density of states (16 atoms, 72 k-points, 576-point k-mesh for the density of states): 60 s on 16 vCPUs (Intel Xeon).", "Together these used 25 vCPU-hours."]}}